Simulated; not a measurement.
{"step": "cyclo[CH2CH2CHCHCH]* → CpH* + H*", "abbreviations": {"CpH": "cyclopentadiene, C5H6"}, "face": "RuAl(100)", "about": "Part of a network of reactions for the thermal atomic layer deposition of RuAl on itself. The slab was cut from the crystal at rev-vdW-DF2's lattice (a = 2.993 Å), and is 8.8 Å thick, with its lowest 57% of atoms held and Al outermost. In rev-vdW-DF2 it had the lowest surface energy of 8 endings of 5 low-index faces that aren't polar, each in its smallest cell, at chemical potentials midway between those of the film's equilibria with its two neighbouring solids. In rev-vdW-DF2's tests of this slab with Cl, CO and an adatom, a finer k-mesh than the energies' moved an energy of adsorption by up to 0.02 eV (0.9%), a wider cell (where the site was the same) by 0.02 eV (0.9%), and more held layers by 0.02 eV (1.2%), where the percentages are of those energies' mean size.", "method": "Plane-wave PAW DFT in our DFT code. rev-vdW-DF2 made the structures and vibrations, from starts that learned potentials proposed, and r²SCAN+rVV10, optB88-vdW and RPBE are single points on those structures. optB88-vdW is close kin to rev-vdW-DF2, so their agreement shows little, and RPBE has no dispersion, so it binds large fragments too weakly. A star marks what is adsorbed. Each fragment is alone in its cell on a clean face, where a film that grows is crowded and rough. Energies are electronic, with no zero-point energy unless they say so. The slab is Al48Ru36, with its lowest 48 atoms held, in a cell of 1.07 nm² by 27.5 Å, with a dipole correction. Its k-mesh is 2×2 shifted for structures and 3×3 for energies, which are extrapolated from a Gaussian smearing of 0.2 eV. Each energy had a search for lower electronic states. rev-vdW-DF2's also tested for a magnet, and the other methods have spin only where it found one. Wavenumbers are with the slab held still, so by the reduced mass the stretch of a bond to one of its atoms is too low, by up to about half where that atom is much the lighter. Reactants and products are each at their lowest found, and apart, from runs that aren't among those timed here. Atoms count as bonded within 1.22 times the sum of their covalent radii plus 0.1 Å, and hollows of different stacking aren't told apart.", "search": "The learned potential PET-MAD began 18 scans and 40 guesses with the bonds half made, and refined the lowest, which it also tried at 24 other places. Another learned potential climbed from 32 copies of the lowest tops. DFT tried 4 of the lowest paths, and a lower one may exist. Moves between sites and conformers are taken to be faster than the step. One calculator jumped between all these structures, which is the likely cause of any warning on its trajectory's energy.", "known_errors": ["Against 15 barriers of small molecules on Ru, Rh, Ir and NiAl, derived from measurements (three are those of functionals that match molecular beams, one of them RPBE), the mean absolute error was 0.41 eV (46% of the mean size) in rev-vdW-DF2, 0.50 (55%) in r²SCAN+rVV10, 0.35 (39%) in optB88-vdW and 0.16 (18%) in RPBE. On average rev-vdW-DF2 put the 7 from the gas 0.56 eV (77%) too low, the 5 splittings on the surface 0.29 eV (31%) too low and the 3 recombinations 0.28 eV (22%) too high. In rev-vdW-DF2, 29 differences between them of over 0.2 eV (0.87 on average) were 58% off, and 86% had the right sign. So rev-vdW-DF2 missed our pass mark (0.2 eV and 25%, with differences under 50% off and 85% right in sign). RPBE met it. Trends between faces are barely tested. No measured case had a halogen, a precursor or a large ligand, or was on Mo or a silicide.", "A random 162 steps were searched again on PET-MAD alone, about three times as hard and from another seed. In rev-vdW-DF2 its top was over 0.1 eV lower (about 14% of a typical barrier) in 24, and that much higher in 11. Only 10 of the lower ones were converged saddles that lead to the products, and those were at most 0.5 eV lower.", "As a test of the program alone, VASP made r²SCAN+rVV10 single points on the same structures for 1099 steps of smaller fragments without spin. Its barriers differed from our DFT code's by a mean 0.004 eV (0.6% of their mean size), and by at most 0.03."], "outcome": "The top is a saddle that was converged on DFT's forces, with a negative curvature along its mode. DFT relaxations from its two sides gave the structures before and after it. Those could stop at 0.05 eV/Å, so either may be a shelf and no true minimum.", "top_above_the_reactants_eV": {"rev-vdW-DF2": 1.14, "r²SCAN+rVV10": 1.17, "optB88-vdW": 1.23, "RPBE": 1.3, "range": "0.16 eV, 13% of their mean size (0.09 eV without RPBE)"}, "reaction_energy_eV": {"rev-vdW-DF2": 0.11, "r²SCAN+rVV10": 0.32, "optB88-vdW": 0.03, "RPBE": 0.12, "range": "0.29 eV, 200% of their mean size (0.29 eV without RPBE)", "signs": "too near zero to tell"}, "rates": {"about": "By transition-state theory, at kT/h over the highest in free energy of the top and the two sides, with no tunnelling, diffusion or count of equivalent paths. Where two fragments meet, a constant is per site, and is to be multiplied by both coverages. The adsorbate's atoms vibrate harmonically on a rigid slab, with imaginary modes and those under 50 cm⁻¹ raised to that, which understates the entropy of what is loosely bound.", "°C": [200, 300, 400], "forward": {"rev-vdW-DF2_zero_point_change_to_the_top_eV": -0.17, "rev-vdW-DF2_prefactor_over_the_top_at_300_°C_per_s": "4.3e+12", "log10_rate_constant_per_s": {"rev-vdW-DF2": [2.2, 4.1, 5.4], "r²SCAN+rVV10": [1.9, 3.9, 5.2], "optB88-vdW": [1.3, 3.3, 4.8], "RPBE": [0.6, 2.7, 4.3], "range": [1.6, 1.4, 1.1], "range_without_RPBE": [0.9, 0.8, 0.6]}}, "backward": {"rev-vdW-DF2_zero_point_change_to_the_top_eV": -0.03, "rev-vdW-DF2_prefactor_over_the_top_at_300_°C_per_s": "1.4e+13", "log10_rate_constant_per_s": {"rev-vdW-DF2": [2.3, 4.3, 5.6], "r²SCAN+rVV10": [4.4, 5.9, 7.0], "optB88-vdW": [0.6, 2.8, 4.4], "RPBE": [0.9, 3.1, 4.6], "range": [3.8, 3.1, 2.6], "range_without_RPBE": [3.8, 3.1, 2.6]}}}, "in_rev-vdW-DF2": {"apart": {"cyclo[CH2CH2CHCHCH]*": "C to 1 Al (×2)", "CpH*": "C to 1 Al (×4)", "H*": "H to 1 Al"}, "along_the_path": {"before": {"eV_against_the_top_on_the_structures_mesh": -1.15, "parting_C8–H10_Å": 1.11, "bonded": "C to 1 Al (×2)"}, "top": {"eV_against_the_top_on_the_structures_mesh": 0.0, "parting_C8–H10_Å": 1.52, "bonded": "C to 1 Al (×2); H to 1 Al"}, "after": {"eV_against_the_top_on_the_structures_mesh": -0.96, "parting_C8–H10_Å": 2.29, "bonded": "C to 1 Al (×4); H to 1 Al; H to 1 Ru"}}, "at_the_top": {"bonds_to_the_slab_Å": {"C3–Al(s)": [2.12], "H10–Al(s)": [1.81], "C11–Al(s)": [2.49]}, "own_bonds_Å": {"C1–C3": 1.47, "C3–C5": 1.54, "C5–C8": 1.53, "C1–C11": 1.38, "C8–C11": 1.47}, "bader_charge_e": -1.32, "bader_charges_e": {"C1": -0.11, "C3": -0.5, "C5": 0.04, "C8": -0.22, "C11": -0.24}, "work_function_eV": {"clean": 3.36, "with_it": 3.29}, "largest_move_of_a_slab_atom_Å": 0.25, "wavenumbers_cm-1": "1258i 96 108 125 213 272 294 417 528 631 709 761 791 834 875 882 917 939 979 1000 1004 1064 1072 1161 1228 1255 1329 1419 1427 1466 2604 2891 2985 3002 3086 3110", "structure_Å": "C1 0.00 0.00 2.46; H2 -0.74 -0.79 2.60; C3 1.44 -0.26 2.30; H4 1.82 -1.10 2.90; C5 2.07 1.11 2.62; H6 3.02 1.30 2.04; H7 2.40 1.20 3.68; C8 0.97 2.10 2.28; H9 1.04 3.11 2.70; H10 1.19 1.82 0.80; C11 -0.29 1.35 2.46; H12 -1.27 1.79 2.65; Al(s) 1.68 -0.75 0.25; Al(s) 0.84 3.44 0.06; Al(s) -0.86 0.88 0.08"}}, "run_times": ["a search for a fragment's poses with the learned potential PET-MAD (96 atoms): 480 s on 16 vCPUs (AMD EPYC).", "a search for a step's saddles with the learned potential PET-MAD (96 atoms): 925 s on 16 vCPUs (AMD EPYC).", "rev-vdW-DF2 search for a saddle and its ends in our DFT code, with the learned potential PET-MAD choosing the steps, 2 runs (96 atoms): 493 to 997 s each on 16 vCPUs (AMD EPYC).", "rev-vdW-DF2 relaxation of a slab in our DFT code (84 atoms): 28 s on 16 vCPUs (AMD EPYC).", "rev-vdW-DF2 single point on a slab in our DFT code, with a search for lower electronic states, 3 runs (84 to 96 atoms): 16 to 339 s each on 16 vCPUs (AMD EPYC).", "r²SCAN+rVV10 single point on a slab in our DFT code, with a search for lower electronic states, 2 runs (84 to 96 atoms): 105 to 194 s each on 16 vCPUs (AMD EPYC).", "optB88-vdW single point on a slab in our DFT code, with a search for lower electronic states, 2 runs (84 to 96 atoms): 30 to 78 s each on 16 vCPUs (AMD EPYC).", "RPBE single point on a slab in our DFT code, with a search for lower electronic states, 2 runs (84 to 96 atoms): 25 to 49 s each on 16 vCPUs (AMD EPYC).", "searches for saddles and their ends with a learned potential, and not DFT (96 atoms): 21 s on one shared H100.", "rev-vdW-DF2 force constants of an adsorbate by finite differences in our DFT code, 2 runs (96 atoms): 620 to 645 s each on 16 vCPUs (AMD EPYC)."]}